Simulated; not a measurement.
{"formula": "Nb3PoI7", "space_group": "P3m1", "property": "one free layer's structure and bands, and the energy to peel it off the crystal", "method": {"name": "r²SCAN+rVV10, with HSE06 for the gap that is marked so", "program": "dft", "known_error": "In our tests its exfoliation energies lay within the wide scatter of measurements for three crystals and 35% under the one measurement for a fourth, the gaps of 11 monolayers were on average a fifth narrower than tunnelling spectra give on a substrate (which itself narrows them), and the ionisation energies of three dichalcogenides were within 0.15 eV of the usual values on a substrate, so that with the narrow gaps their affinities came out 0.4 to 0.6 eV too large, while wide-gap BN's ionisation energy was 1.5 eV too small. Those tests were all without HSE06."}, "notes": ["A layer's two faces differ, and the crystal's layers all point one way, so the free layer's energy includes that of the field across it, which the crystal lacks.", "The layer is polar, so its ionisation energies and affinities are for its lower face and then its upper one, by the heights in its structure.", "The layer's other figures leave out spin–orbit coupling.", "The layer was relaxed with about 14 Å of vacuum between its images, keeping its symmetry, and wasn't tested for distortions or unstable vibrations. Its cell is converged to about 0.3% by its stress, with any steps made between relaxations in fixed cells.", "The space group and the ground state are the bulk crystal's, as are the sizes of the errors in the later notes, though their warnings about the method hold for the layer too.", "The remaining notes are on the crystal's structure and ground state.", "Nearly all the compounds of Po from which the hull is built are copies of like elements' compounds, so a missing competing phase is likelier than usual.", "Without spin–orbit coupling, the gap in r²SCAN+rVV10 of a compound of Pb, Bi or Po can be far wider than the real one, as it is in PbTe and Bi₂Te₃.", "With spin–orbit coupling a gap in r²SCAN+rVV10 is usually too narrow, so it needn't be nearer the real one than the gap without."], "caution": "Some of these results are doubtful; see the notes after them.", "structure": {"free_layer": {"layer_group_in_its_standard_setting": "p3m1", "cell": {"a": 7.679, "b": 7.679, "gamma": 120.0}, "columns": ["element", "x", "y", "height_Å"], "atoms": [["Nb", 0.2011, 0.4023, 0.165], ["Nb", 0.2011, 0.7989, 0.165], ["Nb", 0.5977, 0.7989, 0.165], ["Po", 0.3333, 0.6667, -2.023], ["I", 0.3367, 0.1684, -1.355], ["I", 0.8316, 0.1684, -1.355], ["I", 0.8316, 0.6633, -1.355], ["I", 0.0, 0.0, 1.644], ["I", 0.5013, 0.0027, 2.023], ["I", 0.5013, 0.4987, 2.023], ["I", 0.9973, 0.4987, 2.023]], "relaxed_in": "r²SCAN+rVV10"}, "bulk_crystal": {"cell": {"a": 7.679, "c": 7.049}, "sites": [["Nb", "3d", 0.1322, 0.8678, 0], ["Po", "1a", 0, 0, 0.3082], ["I", "1b", "1/3", "2/3", 0.7889], ["I", "3d", 0.501, 0.499, 0.2194], ["I", "3d", 0.8306, 0.1694, 0.7403]], "relaxed_in": "r²SCAN+rVV10", "starting_structure": "a guess, made by putting other elements into another crystal's structure, with its cell estimated from like compounds, by learned potentials and a fit to DFT's volumes"}}, "values": {"exfoliation_energy_meV_per_Å2": 17.0, "exfoliation_energy_meV_per_atom": 79, "layer_band_gap_eV": 0.77, "layer_gap_is_direct": null, "layer_least_direct_gap_eV": 0.77, "layer_least_direct_gap_at": "Γ", "layer_band_gap_hse06_eV": 1.34, "layer_band_gap_with_spin_orbit_eV": 0.67, "layer_ionisation_energy_eV": [5.38, 4.93], "layer_electron_affinity_eV": [4.61, 4.16], "layer_step_in_vacuum_level_eV": 0.44, "layer_magnetic_order": "none", "layer_thickness_between_outermost_nuclei_Å": 4.05, "layer_strain_when_freed_percent": 0.0, "layer_spacing_in_the_crystal_Å": 7.05, "shortest_contact_between_layers_Å": 3.79}, "ground_state": {"method": "r²SCAN+rVV10", "program": "dft", "energy_above_hull_meV_per_atom": 0, "magnetic_order": "none"}, "notes_on_the_results": {"notes": ["The layer's gap comes out indirect, with its valence top at a point 0.7 of the way from Γ to M and its conduction bottom at Γ, but by under 0.1 eV, too little for the method to settle.", "In HSE06, by the DFT code, at the same positions and without spin–orbit coupling or a dipole correction, the layer's gap is 1.34 eV, direct or nearly so. The crystal's gap in HSE06 is 1.10 eV.", "In the DFT code's r²SCAN+rVV10, with no dipole correction, the layer's gap is 0.67 eV with spin–orbit coupling and 0.77 eV without. The gaps alone don't show whether it has inverted the bands.", "The shortest contact between the crystal's layers is Po–I, which may be partly a chemical bond, unlike those in the van der Waals crystals of our tests."]}, "run_times": {"this_property": ["r²SCAN+rVV10 single point, 7 runs (11 atoms): from 55 s to 1.9 min (both of those: 96 k-points) on 4 vCPUs (Intel Xeon), summing to 8.5 min.", "r²SCAN+rVV10 single point, 5 runs (11 atoms, 96 k-points): 41 to 53 s each on 16 vCPUs (Intel Xeon), summing to 3.7 min.", "r²SCAN+rVV10 relaxation in a fixed cell, 2 runs (11 atoms, 16 k-points, cell with vacuum): 73 s (4 steps) and 85 s (6 steps) on 16 vCPUs (Intel Xeon).", "r²SCAN+rVV10 single point with band energies, 4 runs (11 atoms, 16 k-points, cell with vacuum): from 27 s (bands at 18 k-points) to 62 s (bands at 33 k-points) on 16 vCPUs (Intel Xeon), summing to 3.1 min.", "HSE06 single point with band energies (11 atoms, 9 k-points, bands at 4 k-points, cell with vacuum): 59 s on 32 vCPUs (Intel Xeon).", "HSE06 single point (11 atoms, 48 k-points): 74 s on 16 vCPUs (Intel Xeon).", "r²SCAN+rVV10+SOC single point with band energies, 2 runs (11 atoms, 36 k-points, cell with vacuum): 1.9 min (bands at 9 k-points) and 6.8 min (with a search for the band edges over many further k-points) on 16 vCPUs (Intel Xeon).", "Together these used 6.3 vCPU-hours."]}}